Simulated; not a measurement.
{"material": "amorphous B₇₆N₂₄ at 2.393 g/cm³", "nominal_atomic_percent": {"B": 76.0, "N": 24.0}, "how_its_cells_were_made": "Learned potentials (NEPs) cooled 6 melts of about 100 atoms (starting temperature 3200 to 3600 K) at 7 to 29 K/ps, at the stated density. Of several coolings of each, the amorphous one of lowest energy was annealed by the learned potential PET-MAD. The amorphous ones were 5 from NEP89. VASP, in r²SCAN+rVV10 without spin, then relaxed each glass's atoms at 0 K. Springs hindered gas molecules from forming while it was hot. The density is an input. So fast a quench leaves far more dangling bonds than a real film has, and the composition may really crystallise or unmix.", "remarks": ["Some of these results are doubtful; see the notes after them."], "cell": "Number 2 of 4. One cell's values scatter about the glass's.", "atoms_in_the_cell": {"B": 76, "N": 24}, "structure": {"method": "A learned potential's quench, last relaxed in r²SCAN+rVV10 by our DFT code.", "cubic_cell_side_angstrom": 9.296, "positions_angstrom": {"B": [[7.17, 3.07, 8.63], [6.86, 4.44, 1.92], [9.1, 4.68, 6.42], [0.93, 8.09, 7.15], [7.96, 3.29, 4.35], [8.78, 1.69, 6.63], [5.79, 4.01, 8.88], [5.79, 0.83, 0.48], [0.12, 7.79, 2.01], [5.77, 3.1, 2.47], [2.79, 4.75, 2.79], [0.51, 6.84, 0.28], [6.19, 5.13, 6.39], [3.54, 5.84, 4.45], [7.89, 0.38, 7.43], [7.81, 4.72, 3.48], [8.14, 7.75, 0.62], [6.39, 7.07, 0.42], [8.93, 2.13, 0.73], [1.21, 0.24, 0.89], [7.8, 5.86, 6.57], [9.17, 2.02, 4.95], [3.88, 6.41, 2.55], [9.13, 5.11, 0.05], [1.3, 5.39, 1.01], [3.28, 3.72, 1.44], [2.98, 8.35, 4.76], [2.32, 1.49, 4.66], [5.91, 9.28, 1.99], [9.26, 5.85, 7.76], [5.58, 5.97, 1.56], [5.15, 6.35, 3.8], [1.7, 3.92, 4.84], [0.33, 0.8, 7.85], [0.24, 5.37, 3.64], [5.13, 4.12, 1.12], [5.0, 6.36, 7.1], [0.58, 9.0, 4.8], [9.0, 0.83, 2.76], [5.03, 6.07, 5.44], [8.79, 3.48, 9.12], [8.11, 3.03, 5.9], [5.55, 7.82, 7.96], [8.07, 7.15, 5.39], [0.71, 4.27, 8.01], [8.23, 0.02, 9.08], [7.49, 4.51, 0.37], [6.66, 5.87, 3.01], [2.72, 0.4, 8.25], [5.17, 0.27, 8.27], [6.07, 4.92, 4.47], [5.44, 7.72, 4.96], [1.25, 6.58, 5.22], [6.92, 1.24, 8.63], [8.94, 3.13, 7.42], [4.45, 2.55, 1.31], [3.48, 8.37, 1.05], [8.25, 6.49, 3.65], [7.18, 2.17, 7.17], [7.14, 0.06, 4.3], [6.87, 8.5, 6.86], [5.31, 1.45, 1.97], [7.53, 2.91, 2.73], [4.28, 2.51, 7.54], [6.46, 2.49, 4.26], [7.67, 7.6, 2.4], [2.39, 4.23, 8.34], [4.05, 3.22, 4.37], [1.54, 6.87, 1.92], [5.15, 8.48, 0.44], [6.71, 6.68, 7.64], [4.76, 0.82, 4.7], [7.75, 6.13, 8.97], [5.92, 3.34, 7.29], [3.89, 5.26, 1.36], [4.76, 4.68, 7.59]], "N": [[2.61, 4.81, 0.42], [5.42, 3.56, 4.04], [3.51, 3.76, 7.55], [6.92, 8.77, 2.85], [3.72, 1.87, 4.62], [8.77, 0.6, 4.25], [2.51, 9.24, 0.35], [0.59, 9.2, 2.15], [2.94, 7.45, 2.02], [1.55, 0.1, 7.38], [4.37, 8.73, 4.85], [2.56, 6.92, 4.84], [0.79, 5.09, 5.18], [3.04, 4.34, 4.33], [1.95, 0.09, 4.66], [6.86, 8.2, 5.34], [0.25, 0.97, 0.04], [8.52, 2.01, 2.1], [0.81, 7.03, 8.05], [1.37, 5.36, 2.56], [3.97, 1.1, 7.83], [6.15, 1.16, 4.62], [0.31, 7.76, 5.64], [1.32, 2.54, 4.76]]}}, "density": {"method": "It's an input.", "g_per_cm3": 2.39}, "pressure": {"method": "The static pressure at that density, in r²SCAN+rVV10 by our DFT code.", "known_error": "It was within 1.5 GPa of VASP's in 19 films. It depends on the quench, and isn't a prediction of a deposited film's stress.", "gpa": -5.2}, "thermal_conductivity": {"method": "Calculated by the harmonic theory of Allen and Feldman, in r²SCAN+rVV10 without spin, by our plane-wave PAW DFT code. That relaxed the cell's atoms again at its volume, to 0.003 eV/Å, and found its force constants by perturbation theory, at 500 eV and the k-point (¼, ¼, ¼). They were interpolated to 4×4×4 wavevectors. The long-ranged forces of the Born charges are left out in this cell, where the filled and empty levels at that k-point, which may be a defect's, lie within 0.5 eV, and the levels there are smeared by 0.05 eV. A mode's diffusivity sums its couplings to the others by the heat flux, and we gave that sum's delta function a Gaussian's standard deviation of 2.1 meV, which is four spacings of the lower half of the modes. The modes have Bose–Einstein statistics, and the structure is frozen at every temperature. Anharmonicity, the long free paths of sound waves, any electrons' heat and a film's interfaces are left out.", "known_error": "It failed its check, and can read far too low. For 17 films of silicon nitride, silicon and carbon at room temperature, it gave a median 0.7 of the measured value, and 0.4 to 1.0 for eight in ten. It told them apart no better than one constant does. Hydrogenated silicon came out at a third of the measured value, and a bulk diamond-like carbon at under a tenth. Three carbon films read 0.8 to 1.5 at room temperature, and 0.4 to 0.9 at 100 K.", "cautions": ["Some of these results are doubtful; see the notes after them."], "at_300_k_w_per_m_k": 1.68, "along_x_y_and_z_at_300_k_w_per_m_k": [1.78, 1.99, 1.26], "by_temperature_w_per_m_k": {"100 K": 0.471, "150 K": 0.837, "200 K": 1.17, "250 K": 1.45, "300 K": 1.68, "400 K": 1.98, "500 K": 2.17, "600 K": 2.29}, "notes_on_the_results": {"cautions": ["In this cell, halving or doubling the Gaussian changes the value at 300 K by 10%.", "In this cell, halving or doubling the Gaussian changes the value at 100 K by 30%."]}}, "notes_on_the_results": {"remarks": ["1 of the 6 melts ended with crystallites or stacked layers, and is left out.", "One melt gave no relaxation. The relaxation stalled."]}, "run_times": ["r²SCAN+rVV10 relaxation, perturbation theory and Allen–Feldman sums in our DFT code (100 atoms): 283 s on 16 vCPUs (AMD EPYC)."]}